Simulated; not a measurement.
{"formula": "GdPt4In", "space_group": "F-43m", "property": "surface energy and work function", "of": {"face": "(1 1 0)", "terminations": ["half a plane of Pt, with GdPt2In at 1.34 Å beneath it as cut", "half a plane of Pt, with GdPt2In at 1.34 Å beneath it as cut"]}, "method": {"name": "r²SCAN on a slab", "program": "dft", "known_error": "In our r²SCAN tests on four faces of Fe and Ni, work functions were 0.25 to 1.0 eV too low, and Fe's mean surface energy matched measurement; other magnets' are untested."}, "notes": ["The slab was started in the crystal's magnetic order, and no other was tried at the face.", "The surface stress is rough: in our test on one face of a metal, it went from 0.8 to 1.9 N/m with the mesh and the thickness.", "The moments are sizes, for each element's outermost atoms, however deep those lie. Each is within a sphere whose radius is about 0.4 of its atom's shortest bond, so a change in that bond at the face changes the value by that alone.", "The cut leaves half of one plane on each side, and a face that ends in a whole plane can have very different values.", "The cut breaks 17.1 Gd–Pt (3.15 Å), 17.1 Pt–In (3.15 Å), 14.7 Pt–Pt (2.68 to 2.70 Å) and 4.9 Gd–In (3.29 Å) bonds per nm², for the two new faces together.", "The slab's two sides end in the same planes, but their atoms may lie differently, so its energy and stress are their means, and any pair of numbers has one for each.", "The slab is bare and stoichiometric. A learned potential (PET-OMat, with Tb for Gd) chose its cut and starting positions, from which r²SCAN relaxed it, with its middle held. A reconstruction may have been missed, and no other thickness was tried.", "The values leave out spin–orbit coupling.", "The remaining notes are on the crystal's structure and ground state.", "r²SCAN can choose the wrong magnetic order in a metal."], "caution": "Some of these results are doubtful; see the notes after them.", "structure": {"cell": {"a": 7.606}, "sites": [["Gd", "4a", 0, 0, 0], ["Pt", "16e", 0.6245, 0.6245, 0.6245], ["In", "4c", 0.25, 0.25, 0.25]], "relaxed_in": "r²SCAN", "starting_structure": "a calculated one from the Materials Project", "slab": {"atoms": 48, "thickness_A": 10.8, "surface_cell": {"a": 5.38, "b": 15.21, "gamma": 90.0}}}, "values": {"mean_surface_energy_J_per_m2": 1.39, "work_function_eV": [4.12, 4.21], "mean_tensile_surface_stress_averaged_over_directions_N_per_m": 1.8, "outer_atoms_move_out_from_slab_middle_A": [{"Pt": -0.22}, {"Pt": {"least": -0.32, "greatest": -0.17}}], "moment_within_spheres_of_topmost_atoms_μB": [{"Gd": 7.03}, {"Gd": 7.02}], "their_moment_within_spheres_in_the_crystal_μB": [{"Gd": 7.04}, {"Gd": 7.04}]}, "ground_state": {"method": "r²SCAN", "program": "dft", "energy_above_hull_meV_per_atom": 9, "magnetic_order": "ferromagnetic", "kind_of_order_is_decided_in_this_method": false}, "notes_on_the_results": {"notes": ["Relaxing moves In atoms by up to 1.4 Å, so the values are of a face that has rearranged, and may no longer end as it was cut.", "Another cut of this face gives 1.41 J/m², as the mean of its two sides.", "Another cut of this face gives 1.42 J/m².", "The remaining notes are on the crystal's structure and ground state.", "The magnetic order is undecided, since the lowest states are too close to rank with confidence."]}, "run_times": {"this_property": ["The learned potential PET-OMat, first guess at the structure, which DFT may not use (6 atoms): 11 s on 4 vCPUs (AMD EPYC).", "The learned potential PET-OMat, screening and relaxations of candidate slabs, 3 runs (at most 96 atoms): from 75 s (1 face) to 5.5 min (7 faces) on 16 vCPUs (AMD EPYC), summing to 8.3 min.", "r²SCAN relaxation in a fixed cell, 3 runs (spin-polarised, cell with vacuum): from 22 s (18 atoms, 49 k-points, 5 steps) to 4.2 min (48 atoms, 21 k-points, 5 steps) on 16 vCPUs (AMD EPYC), summing to 6.0 min.", "r²SCAN relaxation in a fixed cell, 3 runs (spin-polarised, cell with vacuum): from 7 s (24 atoms, 35 k-points, 5 steps) to 10 s (36 atoms, 28 k-points, 5 steps) on one H100 GPU, summing to 25 s.", "r²SCAN single point, 2 runs (spin-polarised): 1.8 min (18 atoms, 121 k-points, cell with vacuum) and 2.7 min (6 atoms, 1,815 k-points) on 4 vCPUs (Intel Xeon 6975P-C).", "r²SCAN single point, 6 runs (spin-polarised): from 1.8 min (36 atoms, 64 k-points, cell with vacuum) to 6.2 min (48 atoms, 44 k-points, cell with vacuum) on 16 vCPUs, summing to 21 min.", "r²SCAN single point, 3 runs (spin-polarised): from 7 s (6 atoms, 2,200 k-points) to 8 s (12 atoms, 1,152 k-points) on one H100 GPU, summing to 23 s.", "Together these used 9.6 vCPU-hours and 48 s of an H100.", "These runs were for 6 cuts of its faces together."]}}